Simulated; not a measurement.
{"formula": "Y2Ir12Si7", "space_group": "P-3", "property": "orbital make-up of the electronic states", "method": {"name": "r²SCAN, with Löwdin's projections of the states", "program": "our DFT code", "known_error": "In our tests on 61 crystals, our DFT code and VASP agreed within 0.05 eV on a centre and 1 point on a share nine times in ten, but another choice of orbitals often changes a share by 10 to 60% of itself, and typically moves a centre by 0.1 eV, or by 0.3 for an early metal's d and 0.7 for a metal's p."}, "notes": ["Our DFT code projects the states on free atoms' orbitals, made orthogonal by Löwdin's method, and our own script averages over energy, so counts and shares are approximate.", "A shell's centre is the mean energy of the middle 80% of its filled states, over all its element's atoms, and its marks are the means around their 10% and 90% points. Its count includes its share of the bonds, so a formally empty shell has one too.", "Energies are from the Fermi level, and states are counted down to −12 eV, or −17 for Y 4d and Si 3p. A shell may have gaps between its marks, so its centre is a mean and needn't be a level. Weight in a distant band can pull a mark far out, and the centre too.", "Densities of states are of both spins, and are converged to about 5%, except beside narrow peaks and in dips. Those at the Fermi level are averaged over about 0.1 eV, so beside a steep edge they take in its tail.", "The rest of the states lies in shells that aren't named, such as most elements' outer s, or in no orbital, as between the atoms. Most metals' empty p shells aren't projected on, so their neighbours' counts and shares take in part of that weight.", "The d shell of Y is wide enough to take in part of the neighbours' states, so its weight in the filled states and at the Fermi level can be too high.", "These states are calculated without spin–orbit coupling, which would split Ir 5d."], "values": {"filled_shells": {"Y 4d": {"electrons_per_atom": 2.1, "centre_eV": -3.08, "lower_mark_eV": -8.1, "upper_mark_eV": -0.6}, "Ir 5d": {"electrons_per_atom": 8.1, "centre_eV": -3.31, "lower_mark_eV": -6.2, "upper_mark_eV": -1.1}, "Si 3p": {"electrons_per_atom": 2.8, "centre_eV": -4.8, "lower_mark_eV": -7.3, "upper_mark_eV": -1.4}}, "states_at_the_fermi_level_per_eV_per_atom": 0.23, "mean_states_per_eV_per_atom_in_ranges_from_the_fermi_level": {"−1.5 to 0 eV": 0.73, "−0.3 to 0 eV": 0.32, "0 to 0.3 eV": 0.19, "0 to 1.5 eV": 0.35}, "shares_at_the_fermi_level_percent": {"Ir 5d": 60, "Si 3p": 19, "Y 4d": 9, "the rest": 12}, "states_at_the_fermi_level_per_eV_per_atom_of_its_element": {"Y 4d": 0.21, "Ir 5d": 0.25, "Si 3p": 0.13}}, "structure": {"cell": {"a": 9.683, "c": 3.872}, "sites": [["Y", "2d", "1/3", "2/3", 0.2486], ["Ir", "6g", 0.0624, 0.4432, 0.7487], ["Ir", "6g", 0.1168, 0.2618, 0.2454], ["Si", "1a", 0, 0, 0], ["Si", "6g", 0.1144, 0.7096, 0.7479]], "relaxed_in": "r²SCAN", "starting_structure": "a calculated one from the Alexandria database"}, "ground_state": {"method": "r²SCAN", "program": "our DFT code", "energy_above_hull_meV_per_atom": 0, "magnetic_order": "none"}, "notes_on_the_results": {"notes": ["Within 1.5 eV of the Fermi level the density of states, per eV and atom and averaged over about 0.1 eV, is highest (1.28) at −1.40 eV. Within 1.5 eV of the Fermi level it is lowest (0.10) at +0.65 eV."]}, "run_times": {"this_property": ["Our DFT code, r²SCAN single point with density of states (21 atoms, 225 k-points, 1,088-point k-mesh for the density of states): 80 s on 16 vCPUs (Intel Xeon)."]}}